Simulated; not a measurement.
{"formula": "Na3InPu3Se8", "space_group": "R-3m", "property": "Bader charges", "method": {"name": "r²SCAN+rVV10, with Bader's analysis of the density", "program": "our DFT code", "known_error": "In our tests on over 100 crystals, our DFT code's and VASP's mean charges of an element differed by 0.01 e in the median, and by about 0.3 e at most, in perchlorates, where our DFT code's match a calculation with all the electrons."}, "notes": ["Sites are numbered by element in the order of the structure's list, and are given only where an element's atoms differ by 0.05 e or more.", "A Bader charge is not an oxidation state: in a salt it's usually smaller, and in an alloy it also counts how the atoms share the space.", "Our own script averages the atoms' charges, and gives any maximum of the density on a bond between two like atoms of a non-metal or metalloid to those atoms.", "Electrons between the atoms, as in an electride, count as an atom's unless the density has a maximum there.", "The values leave out spin–orbit coupling.", "The remaining notes are on the crystal's structure and ground state.", "A partly filled 5f shell has several states in r²SCAN, and a calculation can end in one that is up to 0.1 eV per atom above the lowest, with another gap and another ranking of the magnetic orders.", "r²SCAN+rVV10 can give a metal moments that are too large, or that the real one lacks, and can choose the wrong order."], "caution": "The crystal's structure or ground state is in some doubt; see the notes after the results.", "structure": {"cell": {"a": 8.28, "c": 20.521}, "sites": [["Na", "9d", 0.5, 0, 0.5], ["In", "3a", 0, 0, 0], ["Pu", "9e", 0.5, 0, 0], ["Se", "6c", 0, 0, 0.2541], ["Se", "18h", 0.1619, 0.8381, 0.0759]], "relaxed_in": "r²SCAN+rVV10", "starting_structure": "a calculated one from the Alexandria database"}, "values": {"mean_charges_e": {"Na": 0.86, "In": 1.25, "Pu": 1.79, "Se": -1.15}, "charges_of_unlike_sites_e": {"Se1": -1.24, "Se2": -1.12}, "mean_basin_volumes_Å3": {"Na": 9.6, "In": 17.0, "Pu": 20.9, "Se": 37.0}}, "ground_state": {"method": "r²SCAN+rVV10", "program": "our DFT code", "energy_above_hull_meV_per_atom": 38, "magnetic_order": "ferromagnetic", "kind_of_order_is_decided_in_this_method": false}, "notes_on_the_results": {"notes": ["The remaining notes are on the crystal's structure and ground state.", "The ground state's moments on plutonium are the spins alone, without the orbital moments that spin–orbit coupling brings. The real moments on plutonium, and their order, may be quite different, or they may vanish.", "The magnetic order is undecided, since the lowest states are too close to rank with confidence.", "The ground state's Fermi level lies less than 0.1 eV below a gap of about 0.4 eV, with 1 hole between them for every 15 atoms. r²SCAN puts the filled 5f levels of plutonium too high and the empty ones too low, which can close a gap, and then makes its magnetic order unreliable.", "Spin–orbit coupling takes the ground state's density of states at the Fermi level from 0.57 to 0.76 per eV per atom. So large a change may come from a sharp peak, and is then unreliable."]}, "run_times": {"this_property": ["Our DFT code, r²SCAN+rVV10 single point with Bader charges (15 atoms, 6×6×6 k-mesh, spin-polarised): 1.9 min on 16 vCPUs (Intel Xeon)."]}}